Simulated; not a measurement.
{"formula": "NaGdP4O12", "space_group": "P2_1/c", "property": "electric field gradients and quadrupole couplings", "method": {"name": "r²SCAN", "program": "dft", "known_error": "In our tests on 74 crystals, none a known magnet or with a U, 83 quadrupole couplings lay typically 10% from the measured ones, but small ones can be far off, and in four salts with nearly degenerate d orbitals Fe's Mössbauer splittings were mostly 1.6 to 3 times too large."}, "notes": ["The gradients are for atoms at rest. Vzz is the tensor's principal value of largest size. A coupling is the size of eQVzz/h, for the isotope's tabulated quadrupole moment Q (Stone, IAEA, INDC(NDS)-0833, 2021). A site's number counts its element's sites in the structure's order.", "Spin–orbit coupling is left out, which can move the gradients at and beside Gd. In our tests it moved some heavy elements' by next to nothing, and Bi's in Bi₂Se₃ by over half.", "The gradient at Gd is less sure than the known error says: in our tests on three metals, Gd's was 0.4 to 1.6 times the measured one.", "The gradients are those of the magnetic state, whose order, uneven filling of the orbitals or slight distortion can give a site a gradient or an asymmetry that the structure's symmetry forbids. Where it makes a site's atoms differ, the largest is given. An NQR line leaves out the hyperfine field of that order, which would split it.", "The remaining notes are on the crystal's structure and ground state.", "The gap in r²SCAN is typically 20 to 30% too narrow, by our tests.", "r²SCAN can choose the wrong magnetic order, or give one to a crystal that really has none."], "caution": "The crystal's structure or ground state is in some doubt; see the notes after the results.", "structure": {"cell": {"a": 7.184, "b": 13.064, "c": 12.1, "beta": 125.83}, "sites": [["Na", "4e", 0.0631, 0.222, 0.0634], ["Gd", "4e", 0.4628, 0.2183, 0.9764], ["P", "4e", 0.0057, 0.602, 0.257], ["P", "4e", 0.1142, 0.615, 0.7361], ["P", "4e", 0.3428, 0.6287, 0.196], ["P", "4e", 0.4293, 0.0905, 0.6993], ["O", "4e", 0.0746, 0.513, 0.7903], ["O", "4e", 0.095, 0.626, 0.1665], ["O", "4e", 0.0954, 0.1475, 0.8979], ["O", "4e", 0.1916, 0.6089, 0.4063], ["O", "4e", 0.203, 0.1663, 0.295], ["O", "4e", 0.2185, 0.6892, 0.8505], ["O", "4e", 0.2969, 0.5805, 0.7083], ["O", "4e", 0.3261, 0.7116, 0.106], ["O", "4e", 0.3437, 0.1623, 0.5831], ["O", "4e", 0.3506, 0.5219, 0.1343], ["O", "4e", 0.3609, 0.1103, 0.7922], ["O", "4e", 0.4757, 0.1328, 0.1547]], "relaxed_in": "r²SCAN", "starting_structure": "a calculated one from the Materials Project"}, "values": {"sites": {"Na": {"Vzz_1e21_V_per_m2": 0.71, "asymmetry": 0.71, "Vzz_axis": "at 57° to its shortest bond (to O)", "isotope": "23Na", "quadrupole_coupling_size_MHz": 1.78, "highest_NQR_line_MHz": 0.962}, "Gd": {"Vzz_1e21_V_per_m2": 11.1, "asymmetry": 0.64, "isotope": "155Gd", "quadrupole_coupling_size_MHz": 340, "highest_NQR_line_MHz": 182}, "P1": {"Vzz_1e21_V_per_m2": -6.72, "asymmetry": 0.55}, "P2": {"Vzz_1e21_V_per_m2": -6.91, "asymmetry": 0.72}, "P3": {"Vzz_1e21_V_per_m2": -7.32, "asymmetry": 0.62}, "P4": {"Vzz_1e21_V_per_m2": -6.92, "asymmetry": 0.61}, "O1": {"Vzz_1e21_V_per_m2": 14.1, "asymmetry": 0.34, "isotope": "17O", "quadrupole_coupling_size_MHz": 8.7, "highest_NQR_line_MHz": 2.55}, "O2": {"Vzz_1e21_V_per_m2": 13.6, "asymmetry": 0.34, "isotope": "17O", "quadrupole_coupling_size_MHz": 8.43, "highest_NQR_line_MHz": 2.47}, "O3": {"Vzz_1e21_V_per_m2": 8.57, "asymmetry": 0.18, "isotope": "17O", "quadrupole_coupling_size_MHz": 5.3, "highest_NQR_line_MHz": 1.58}, "O4": {"Vzz_1e21_V_per_m2": 8.52, "asymmetry": 0.28, "isotope": "17O", "quadrupole_coupling_size_MHz": 5.27, "highest_NQR_line_MHz": 1.56}, "O5": {"Vzz_1e21_V_per_m2": 8.78, "asymmetry": 0.18, "isotope": "17O", "quadrupole_coupling_size_MHz": 5.44, "highest_NQR_line_MHz": 1.62}, "O6": {"Vzz_1e21_V_per_m2": 8.5, "asymmetry": 0.15, "isotope": "17O", "quadrupole_coupling_size_MHz": 5.26, "highest_NQR_line_MHz": 1.57}, "O7": {"Vzz_1e21_V_per_m2": 13.3, "asymmetry": 0.39, "isotope": "17O", "quadrupole_coupling_size_MHz": 8.24, "highest_NQR_line_MHz": 2.4}, "O8": {"Vzz_1e21_V_per_m2": 8.76, "asymmetry": 0.17, "isotope": "17O", "quadrupole_coupling_size_MHz": 5.42, "highest_NQR_line_MHz": 1.62}, "O9": {"Vzz_1e21_V_per_m2": 8.9, "asymmetry": 0.17, "isotope": "17O", "quadrupole_coupling_size_MHz": 5.51, "highest_NQR_line_MHz": 1.64}, "O10": {"Vzz_1e21_V_per_m2": 13.5, "asymmetry": 0.35, "isotope": "17O", "quadrupole_coupling_size_MHz": 8.38, "highest_NQR_line_MHz": 2.46}, "O11": {"Vzz_1e21_V_per_m2": 8.58, "asymmetry": 0.04, "isotope": "17O", "quadrupole_coupling_size_MHz": 5.31, "highest_NQR_line_MHz": 1.59}, "O12": {"Vzz_1e21_V_per_m2": 8.06, "asymmetry": 0.24, "isotope": "17O", "quadrupole_coupling_size_MHz": 4.99, "highest_NQR_line_MHz": 1.48}}}, "ground_state": {"method": "r²SCAN", "program": "dft", "energy_above_hull_meV_per_atom": 0, "magnetic_order": "ferromagnetic", "kind_of_order_is_decided_in_this_method": false}, "notes_on_the_results": {"notes": ["The remaining notes are on the crystal's structure and ground state.", "The magnetic order is undecided, since the lowest states are too close to rank with confidence."]}, "run_times": {"this_property": ["r²SCAN single point with electric field gradients (72 atoms, 54 k-points, spin-polarised): 3.5 min on 16 vCPUs (AMD EPYC)."]}}